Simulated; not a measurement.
{"formula": "BaMg2In2", "space_group": "P4/mmm", "property": "Bader charges", "method": {"name": "r²SCAN, with Bader's analysis of the density", "program": "our DFT code", "known_error": "In our tests on over 100 crystals, our DFT code's and VASP's mean charges of an element differed by 0.01 e in the median, and by about 0.3 e at most, in perchlorates, where our DFT code's match a calculation with all the electrons."}, "notes": ["A Bader charge is not an oxidation state: in a salt it's usually smaller, and in an alloy it also counts how the atoms share the space.", "Our own script averages the atoms' charges, and gives any maximum of the density on a bond between two like atoms of a non-metal or metalloid to those atoms.", "Electrons between the atoms, as in an electride, count as an atom's unless the density has a maximum there."], "caution": "The crystal's structure or ground state is in some doubt; see the notes after the results.", "structure": {"cell": {"a": 4.836, "c": 6.474}, "sites": [["Ba", "1a", 0, 0, 0], ["Mg", "2e", 0, 0.5, 0.5], ["In", "2h", 0.5, 0.5, 0.2307]], "relaxed_in": "r²SCAN", "starting_structure": "a calculated one from the Alexandria database"}, "values": {"mean_charges_e": {"Ba": 1.22, "Mg": 1.21, "In": -1.82}, "mean_basin_volumes_Å3": {"Ba": 30.7, "Mg": 12.3, "In": 48.0}}, "ground_state": {"method": "r²SCAN", "program": "our DFT code", "energy_above_hull_meV_per_atom": 51, "magnetic_order": "none"}, "notes_on_the_results": {"notes": ["The remaining notes are on the crystal's structure and ground state.", "The crystal lies 51 meV per atom above another structure of this formula, one from the Materials Project in space group I4/mmm."]}, "run_times": {"this_property": ["Our DFT code, r²SCAN single point with Bader charges (5 atoms, 576 k-points): 18 s on 4 vCPUs (Intel Xeon)."]}}